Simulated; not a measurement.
{"formula": "CaAu2Al3", "space_group": "C2/m", "property": "relaxed structure and formation energy", "method": {"name": "r²SCAN", "program": "our DFT code", "known_error": "On alloys and other crystals with few anions or none in our tests, it missed measured formation enthalpies by 0.05 eV per atom and volumes by 1.5% on average. Its competing phases and elements may have used any of our builds. Put on one zero, their energies agreed within 0.13 meV per atom in nine of ten, but about one magnetic run in fifty ended in another state."}, "notes": ["A learned potential took the relaxation's first steps, and DFT finished it. No distortion of lower symmetry was looked for, except any that an order of spins or orbitals brings, so the crystal may be unstable against one.", "The values with spin–orbit coupling rest on a further run, with no atom moved. All the others leave it out. In our tests on six compounds, our DFT code and VASP differed by 0.01 eV per atom on average in the coupling's effect on the formation energy.", "The hull is built from a list of measured and predicted phases of these elements, in the same method. Most of those were relaxed by a learned potential and then loosely by DFT, which in a few left the potential's cell as it was.", "In our tests the cohesive energies of 22 transition metals missed by 0.4 eV per atom on average, and a compound carries its elements' errors in proportion.", "The states at the Fermi level are averaged over about 0.1 eV.", "A label such as Au1 counts that element's sites, in the structure's order.", "The formation energy is relative to fcc Ca, fcc Au and fcc Al."], "structure": {"cell": {"a": 15.094, "b": 4.228, "c": 8.383, "beta": 114.41}, "sites": [["Ca", "4i", 0.1411, 0, 0.0866], ["Au", "4i", 0.1746, 0, 0.6361], ["Au", "4i", 0.488, 0, 0.8277], ["Al", "4i", 0.0135, 0, 0.346], ["Al", "4i", 0.3245, 0, 0.5559], ["Al", "4i", 0.3685, 0, 0.2448]], "relaxed_in": "r²SCAN", "before_relaxation": {"source": "a calculated one from the Alexandria database", "space_group": "C2/m", "cell": {"a": 15.296, "b": 4.265, "c": 8.396, "beta": 115.19}, "sites": [["Ca", "4i", 0.141, 0, 0.089], ["Au", "4i", 0.1786, 0, 0.6457], ["Au", "4i", 0.4864, 0, 0.8243], ["Al", "4i", 0.0143, 0, 0.3485], ["Al", "4i", 0.3234, 0, 0.5508], ["Al", "4i", 0.3669, 0, 0.2358]]}}, "values": {"formation_energy_eV_per_atom": -0.552, "energy_above_hull_meV_per_atom": 86, "cohesive_energy_eV_per_atom": 3.84, "band_gap_eV": 0.0, "states_at_fermi_level_per_eV_per_atom": 0.39, "unenhanced_sommerfeld_coefficient_mJ_per_K2_per_mol_of_atoms": 0.91, "density_g_per_cm3": 7.02, "volume_Å3_per_atom": 20.3, "magnetic_order": "none", "formation_energy_with_spin_orbit_eV_per_atom": -0.588, "band_gap_with_spin_orbit_eV": 0.0, "states_at_fermi_level_with_spin_orbit_per_eV_per_atom": 0.38, "dimensions_of_bonding": 3, "is_polar": false, "nearest_neighbours_Å": {"Au–Al": 2.48, "Ca–Al": 3.13}, "neighbours": {"Ca": "7 Al at 3.13 to 3.53 Å and 6 Au (2 at 3.15, 2 at 3.22 and 2 at 3.50 Å)", "Au1": "7 Al at 2.54 to 2.90 Å and 2 Ca at 3.50 Å", "Au2": "4 Al (1 at 2.48, 2 at 2.56 and 1 at 2.58 Å), 1 Au at 2.76 Å and 4 Ca (2 at 3.15 and 2 at 3.22 Å)", "Al1": "4 Au (2 at 2.56, 1 at 2.63 and 1 at 2.90 Å), 5 Al (1 at 2.77, 2 at 2.91 and 2 at 3.08 Å) and 2 Ca at 3.41 and 3.45 Å", "Al2": "4 Au (1 at 2.58, 1 at 2.61 and 2 at 2.66 Å), 5 Al (2 at 2.94, 1 at 2.95 and 2 at 3.08 Å) and 2 Ca at 3.53 Å", "Al3": "3 Au (1 at 2.48 and 2 at 2.54 Å), 3 Al (2 at 2.91 and 1 at 2.95 Å) and 3 Ca (1 at 3.13 and 2 at 3.45 Å)"}, "shortest_distances_of_other_pairs_Å": {"Ca–Ca": 3.89}, "lowest_mixture_of_other_formulas": [{"formula": "Ca4Au9Al13", "space_group": "P-6m2", "share_of_atoms": 0.788, "formation_energy_eV_per_atom": -0.639, "structure_is_by_analogy": true}, {"formula": "Ca2Au3Al4", "space_group": "Pnma", "share_of_atoms": 0.136, "formation_energy_eV_per_atom": -0.687, "structure_is_by_analogy": true}, {"formula": "CaAuAl3", "space_group": "I4mm", "share_of_atoms": 0.076, "formation_energy_eV_per_atom": -0.54, "structure_is_from": "the Materials Project"}], "energy_above_that_mixture_meV_per_atom": 86}, "notes_on_the_results": {"notes": ["Another structure of this formula, one from Alexandria in space group C2/m too but with its atoms arranged differently, lies 63 meV per atom below the crystal. That structure has a formation energy of −0.615 eV per atom and 19.4 Å³ per atom, and is listed with 18 atoms in its primitive cell. On its own mesh of k-points, that structure's gap is zero in r²SCAN.", "No lower state came from starting with parallel spins."]}, "run_times": {"relaxation_and_ground_state": ["The learned potential PET-MAD, first guess at the structure, which DFT may not use (12 atoms): 12 s on 4 vCPUs (AMD EPYC).", "Our DFT code, r²SCAN single point, 2 runs (12 atoms): 10 s (48 k-points, spin-polarised) and 10 s (144 k-points, light settings) on 4 vCPUs (AMD EPYC).", "Our DFT code, r²SCAN single point, 3 runs (12 atoms): from 5 s (144 k-points, spin-polarised, light settings) to 16 s (432 k-points) on 16 vCPUs, summing to 33 s.", "Our DFT code, r²SCAN relaxation, 2 runs (12 atoms): 19 s (200 k-points, 6 steps) and 34 s (432 k-points, 5 steps) on 16 vCPUs (Intel Xeon).", "Our DFT code, r²SCAN single point with band energies (12 atoms, 200 k-points, bands at 239 k-points): 16 s on 16 vCPUs (Intel Xeon).", "Our DFT code, r²SCAN single point with density of states (12 atoms, 108 k-points, 864-point k-mesh for the density of states): 6 s on 16 vCPUs (AMD EPYC).", "Our DFT code, r²SCAN+SOC single point with density of states (12 atoms, 108 k-points, 864-point k-mesh for the density of states): 61 s on 16 vCPUs (Intel Xeon).", "Together these used 47 vCPU-minutes."]}}